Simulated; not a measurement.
{"material": "amorphous Al₆₂Hf₃₈ oxide", "nominal_atomic_percent": {"Al": 23.05, "Hf": 14.13, "O": 62.83}, "how_its_cells_were_made": "The learned potential PET-MAD-S 1.6 cooled 6 melts of about 100 atoms (starting temperature 3900 to 4100 K) at 85 to 91 K/ps, with its pressure corrected to DFT's, to 45% of their starting temperature, and then to 300 K in a few ps. VASP, in r²SCAN+rVV10 without spin, then relaxed each glass's atoms and volume at 0 K. Springs kept the hot anions from pairing. So fast a quench leaves more disorder than a real glass has, and the composition may really crystallise or unmix.", "cell": "Number 2 of 6. One cell's values scatter about the glass's.", "atoms_in_the_cell": {"Al": 24, "Hf": 14, "O": 64}, "structure": {"method": "A learned potential's quench, last relaxed in r²SCAN+rVV10 by our DFT code.", "cubic_cell_side_angstrom": 10.545, "positions_angstrom": {"Al": [[10.27, 3.46, 2.03], [5.14, 9.27, 3.05], [7.17, 10.35, 5.24], [0.78, 7.08, 9.35], [4.54, 6.65, 1.43], [10.26, 5.39, 3.98], [7.54, 4.89, 2.94], [1.97, 9.91, 6.69], [9.17, 8.92, 0.05], [7.97, 6.21, 5.88], [4.31, 0.22, 5.09], [2.74, 1.89, 2.3], [6.54, 4.93, 8.31], [2.93, 2.4, 5.54], [3.34, 1.67, 9.33], [0.61, 6.58, 1.38], [5.82, 2.17, 8.48], [4.04, 7.29, 4.63], [4.95, 10.17, 7.88], [5.52, 0.25, 0.14], [7.33, 7.98, 8.61], [8.01, 0.45, 8.07], [7.35, 6.51, 0.26], [0.2, 0.6, 9.06]], "Hf": [[2.86, 9.17, 0.51], [3.96, 5.03, 6.83], [0.96, 8.4, 3.88], [1.09, 3.75, 9.96], [0.75, 5.25, 6.84], [0.15, 0.37, 1.84], [2.65, 4.83, 3.52], [6.19, 2.01, 2.87], [8.13, 2.49, 0.23], [4.84, 3.92, 0.48], [3.84, 7.55, 8.43], [8.31, 7.97, 3.12], [9.75, 8.68, 6.75], [6.47, 3.0, 5.77]], "O": [[4.15, 5.06, 4.79], [1.65, 8.07, 1.79], [1.21, 2.52, 1.5], [10.5, 7.01, 7.81], [6.51, 3.8, 3.92], [2.64, 0.66, 5.69], [5.81, 5.74, 0.64], [3.9, 9.09, 4.43], [5.66, 10.29, 6.18], [8.04, 6.26, 1.82], [7.53, 6.31, 4.19], [8.73, 9.26, 8.74], [2.48, 3.65, 6.66], [9.32, 1.85, 1.89], [3.97, 7.52, 0.05], [1.18, 8.58, 5.87], [2.41, 6.85, 4.02], [4.96, 7.4, 2.96], [8.42, 10.3, 6.47], [9.72, 3.78, 0.33], [6.95, 3.59, 1.55], [3.43, 9.33, 7.42], [4.94, 5.76, 8.55], [3.15, 3.52, 9.89], [0.82, 4.98, 2.32], [10.24, 6.95, 3.03], [2.01, 8.33, 9.35], [7.22, 4.84, 6.63], [0.21, 4.04, 8.25], [6.8, 3.53, 9.47], [9.44, 8.53, 4.7], [7.89, 7.65, 6.88], [0.69, 10.31, 3.59], [7.21, 1.91, 7.31], [4.89, 9.58, 1.31], [1.31, 5.73, 10.39], [2.34, 0.32, 1.62], [3.62, 5.16, 1.73], [4.3, 1.36, 7.85], [9.67, 5.85, 5.64], [3.85, 10.45, 9.78], [9.2, 9.35, 1.84], [2.39, 6.07, 7.73], [9.18, 4.19, 3.27], [6.43, 0.35, 9.02], [4.99, 2.01, 10.18], [1.08, 4.74, 4.87], [0.47, 10.28, 7.57], [4.92, 0.5, 3.42], [10.12, 7.41, 0.1], [7.47, 8.24, 0.01], [2.46, 2.74, 3.84], [4.34, 2.64, 2.01], [7.54, 6.2, 9.08], [4.68, 2.17, 5.28], [4.37, 7.01, 6.35], [0.11, 10.11, 10.49], [5.65, 8.55, 8.42], [6.86, 1.03, 1.14], [6.86, 9.24, 3.82], [1.54, 1.69, 9.3], [7.24, 1.43, 4.54], [9.1, 1.36, 9.22], [5.32, 3.63, 7.44]]}}, "density": {"method": "The volume that VASP's r²SCAN+rVV10 gave after the learned potential's quench.", "known_error": "It was 4% from the measured density (root mean square) in 45 oxide glasses and dense films.", "g_per_cm3": 5.91}, "thermal_conductivity": {"method": "Calculated by the harmonic theory of Allen and Feldman, in r²SCAN+rVV10 without spin, by our plane-wave PAW DFT code. That relaxed the cell's atoms again at its volume, to 0.003 eV/Å, and found its force constants by perturbation theory, at 500 eV and Γ. They were interpolated to 4×4×4 wavevectors, with the long-ranged forces of the Born charges. A mode's diffusivity sums its couplings to the others by the heat flux, and we gave that sum's delta function a Gaussian's standard deviation of 1.4 meV, which is four spacings of the lower half of the modes. The modes have Bose–Einstein statistics, and the structure is frozen at every temperature. Anharmonicity, the long free paths of sound waves, any electrons' heat and a film's interfaces are left out.", "known_error": "It usually reads low, and it failed its check on films. For about 55 bulk oxide glasses at room temperature, it gave a median 0.8 of the measured value, and 0.65 to 1.1 for eight in ten. About a quarter of those were measured as diffusivities, which we multiplied by our own heat capacities. For 19 oxide and nitride films the median was 0.8 too, but that range was 0.5 to 1.6, and it predicted the changes between one laboratory's films no better than assuming none. In–Zn and In–Ga–Zn oxides read 0.45 to 0.75, and no oxide of Hf or Zr could be checked. Other temperatures are nearly unchecked, and the cold values can be much lower still, as Si₃N₄'s was at 100 K.", "at_300_k_w_per_m_k": 0.916, "along_x_y_and_z_at_300_k_w_per_m_k": [0.857, 0.919, 0.971], "by_temperature_w_per_m_k": {"100 K": 0.347, "150 K": 0.54, "200 K": 0.7, "250 K": 0.823, "300 K": 0.916, "400 K": 1.04, "500 K": 1.11, "600 K": 1.15}}, "dielectric_response": {"method": "Perturbation theory in r²SCAN+rVV10 by our DFT code, on a shifted 2×2×2 mesh, with the ions' part from the harmonic modes at Γ. One soft mode can dominate that part in a cell.", "known_error": "These weren't themselves checked against measurements. In 356 oxide cells both constants were a median 2% above those of a method in VASP, whose static constant erred by about 25% against measured oxides. That one was 1.6 to 1.8 times too high for five of nine films with much La or Zr, and only 0.4 to 0.6 of the four highest measured constants, those of Nb₂O₅, SrTa₂O₆, LaLuO₃ and a bismuth borate.", "electronic_dielectric_constant": 3.41, "static_dielectric_constant": 13.3, "mean_born_charges_e": {"Al": 2.88, "Hf": 4.65, "O": -2.1}}, "run_times": ["r²SCAN+rVV10 relaxation, perturbation theory with a field and Allen–Feldman sums in our DFT code (102 atoms): 518 s on 16 vCPUs (AMD EPYC)."]}